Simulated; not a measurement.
{"material": "AlN with Zn on 8.33% of the cation sites and Ti on 8.33% of the cation sites, as a (0001) film at 0% biaxial strain", "wanted": "its permittivity, stiffness and piezoelectric constants", "series": ["AlN with 4 X on cation sites and 4 Ti on cation sites, in a cell of 48 formula units, as a film at 0% strain: the element X changes", "AlN with 4 Zn on cation sites and 4 X on cation sites, in a cell of 48 formula units, as a film at 0% strain: the element X changes", "AlN with n Zn on cation sites and n Ti on cation sites, in a cell of 48 formula units, as a film at 0% strain: the number n changes", "AlN with 4 Zn on cation sites and 4 Ti on cation sites, in a cell of 48 formula units, as a film: the strain changes"], "method": "Plane-wave PAW DFT in our DFT code, at 0 K, in a neutral periodic cell of 48 formula units, Al40Zn4Ti4N48, with a smooth cutoff centred at 570 eV (510 in HSE06). Structures were searched with the learned potential PET-MAD, and relaxed on the forces of r²SCAN+rVV10. The cations are in one fixed quasi-random arrangement. The film is a bulk cell with no surfaces, whose plane is held at this strain from the same composition's stress-free wurtzite phase (positive is tensile). Its height is free. Values in r²SCAN, PBEsol and LDA are each relaxed again in that functional, on its own lattice. Gaps are between the last filled and the first empty level on four k-points that include Γ, after a search for lower electronic states, and HSE06's are on the r²SCAN+rVV10 structures. Optical permittivities and Born charges are by perturbation theory, on k-points that our DFT code refines. The ions' harmonic response, the stiffness and the Berry phases are by finite differences on the k-point (¼, ¼, ¼).", "definitions": "Permittivities are relative and at fixed strain, stiffnesses are at fixed field, and piezoelectric constants are the proper ones. All are those of one domain, with no part from moving walls, hopping defects or a change of phase. Axis 3 is c, from a cation to the anion that it bonds along c, and the tensors are averaged about it. d33f = e33/C33 and e31f = e31 − e33·C13/C33 are a clamped film's, kt² = e33²/(e33² + ε₀·ε33·C33), and the sound speed is the longitudinal one at open circuit. Stiffnesses are the slopes of the stress in the strained state, and C13 is that of σ3. The effective polar frequency is that at which one vibration with all the Born charges' strength would give the ions' part of the permittivity. The shifts are means along axis 3, for a field or a strain along it, and linearity is tested only there. Coordinations are Hoppe's effective ones.", "known_errors": ["Mean errors of r²SCAN+rVV10 against measurements at room temperature, with marks that were set beforehand: undoped wurtzites' stiffness, 5% on 15 values (mark 10%); undoped wurtzites' piezoelectric constants, 17% on 6 values (mark 20%); undoped wurtzites' static permittivity, 8% on 5 values (mark 15%); AlScN's stiffness, 5% on 14 values (mark 10%) and 8% on 6 changes with doping (mark 50%); AlScN's piezoelectric constants e, 10% on 11 values (mark 20%) and 22% on 2 changes with doping (mark 50%); AlScN's piezoelectric constants d, 13% on 7 values (mark 30%); d33 in wurtzite alloys other than AlScN, 57% on 4 values (mark 30%), which misses; their gain in d33, 37% on 6 changes with doping (mark 50%); AlN alloys' coupling, 36% on 7 values (mark 30%) and 65% on 2 changes with doping (mark 50%), which misses; AlN alloys' sound speed, 6% on 5 values (mark 7%) and 20% on 3 changes with doping (mark 50%); AlN alloys' static permittivity, 19% on 8 values (mark 20%); wurtzites' optical permittivity, 12% on 11 values (mark 10%) and 37% on 5 changes with doping (mark 50%), which misses.", "For AlN and its alloys alone, the sizes were off by these amounts: static permittivity −35 to +15% (9 values); constants e −13 to +24% (14 values); constants d −22 to +28% (9 values); coupling −4 to +94% (7 values); stiffness −16 to +14% (19 values); optical permittivity −6 to −3% (3 values).", "Most alloys' measured values are films' or resonators', and laboratories differ by up to about half, so that error may not all be the method's. Strained films, GaN's piezoelectric constants and hosts other than AlN, GaN and ZnO weren't checked against measurements.", "Against denser k-meshes, in three alloys, the semilocal permittivities, stiffnesses and e33 moved by 0.2% at most, and the shears' e by under 2%.", "In 8 polar cells VASP, along our DFT code's patterns of shifts, differed on average by 12.6% in the ions' part of ε33, 1.2% in e33 and 0.3% in C33.", "In 12 nitride alloys, the standard deviation between two or three quasi-random arrangements was 0 to 8% in e33, 1 to 12% in d33f and 0 to 5% in ε33."], "phases": {"wurtzite": {"static_permittivity_33": {"r²SCAN+rVV10": 11.44, "r²SCAN": 11.48, "PBEsol": 12.3, "LDA": 12.01}, "static_permittivity_11": {"r²SCAN+rVV10": 8.75, "r²SCAN": 8.78, "PBEsol": 9.34, "LDA": 9.12}, "optical_permittivity_33": {"r²SCAN+rVV10": 5.1, "r²SCAN": 5.08, "PBEsol": 5.6, "LDA": 5.51}, "optical_permittivity_11": {"r²SCAN+rVV10": 4.7, "r²SCAN": 4.68, "PBEsol": 5.12, "LDA": 5.04}, "e33_C_per_m2": {"r²SCAN+rVV10": 1.74, "r²SCAN": 1.67, "PBEsol": 1.83, "LDA": 1.92}, "e31_C_per_m2": {"r²SCAN+rVV10": -0.59, "r²SCAN": -0.56, "PBEsol": -0.63, "LDA": -0.66}, "e15_C_per_m2": {"r²SCAN+rVV10": -0.27, "r²SCAN": -0.25, "PBEsol": -0.29, "LDA": -0.31}, "d33f_pm_per_V": {"r²SCAN+rVV10": 5.24, "r²SCAN": 5.06, "PBEsol": 6.02, "LDA": 6.04}, "e31f_C_per_m2": {"r²SCAN+rVV10": -1.2, "r²SCAN": -1.14, "PBEsol": -1.33, "LDA": -1.4}, "thickness_coupling_kt2_percent": {"r²SCAN+rVV10": 8.2, "r²SCAN": 7.7, "PBEsol": 9.2, "LDA": 9.8}, "C33_GPa": {"r²SCAN+rVV10": 331, "r²SCAN": 331, "PBEsol": 304, "LDA": 318}, "C11_GPa": {"r²SCAN+rVV10": 373, "r²SCAN": 372, "PBEsol": 347, "LDA": 365}, "C12_GPa": {"r²SCAN+rVV10": 145, "r²SCAN": 142, "PBEsol": 140, "LDA": 149}, "C13_GPa": {"r²SCAN+rVV10": 116, "r²SCAN": 114, "PBEsol": 116, "LDA": 123}, "C44_GPa": {"r²SCAN+rVV10": 110, "r²SCAN": 110, "PBEsol": 100, "LDA": 104}, "sound_speed_along_c_km_per_s": {"r²SCAN+rVV10": 10.03, "r²SCAN": 10.02, "PBEsol": 9.69, "LDA": 9.82}, "gap_eV": {"r²SCAN+rVV10": 2.02, "r²SCAN": 2.02, "PBEsol": 1.76, "LDA": 1.74, "HSE06": 2.98}, "lattice_constants_A": {"r²SCAN+rVV10": [3.137, 4.988], "r²SCAN": [3.141, 4.996], "PBEsol": [3.145, 4.993], "LDA": [3.119, 4.951]}, "what_explains_them_in_r²SCAN+rVV10": {"c_over_a": 1.59, "mean_u": 0.3836, "least_and_most_buckling_of_a_column_A": [0.45, 0.63], "volume_per_cation_site_A3": 21.26, "density_g_per_cm3": 3.587, "by_element": {"Al": {"coordination": 4.0, "bond_A": 1.889, "bader_charge_e": 2.5, "born_charge_11_33_e": [2.6, 2.75], "shift_against_N_pm_per_MV_per_cm": 0.24, "shift_against_N_pm_per_percent_of_strain": 0.97}, "Zn": {"coordination": 4.0, "bond_A": 2.026, "bader_charge_e": 1.1, "born_charge_11_33_e": [1.77, 2.06], "shift_against_N_pm_per_MV_per_cm": 0.27, "shift_against_N_pm_per_percent_of_strain": 1.02}, "Ti": {"coordination": 4.0, "bond_A": 1.922, "bader_charge_e": 2.05, "born_charge_11_33_e": [3.39, 4.08], "shift_against_N_pm_per_MV_per_cm": 0.38, "shift_against_N_pm_per_percent_of_strain": 1.95}, "N": {"coordination": 3.9, "bond_A": 1.9, "bader_charge_e": -2.35, "born_charge_11_33_e": [-2.59, -2.8]}}, "mean_stress_in_the_plane_GPa": 0.0, "effective_polar_frequency_11_33_per_cm": [644, 555], "ions'_part_of_the_permittivity_33": {"linear": 6.35, "between fields of ±1 MV/cm": 6.34}, "with_the_ions_clamped": {"e33_C_per_m2": -0.56, "C33_GPa": 446}, "ions'_part_of_e33_C_per_m2": {"linear": 2.3, "between strains of ±0.5%": 2.3}}, "second_code": {"method": "VASP 6.6.1, in r²SCAN+rVV10 at 600 eV on a shifted 2×2×2 k-mesh, from its own forces, stresses and Berry phases at our DFT code's structure, with the ions free only along our DFT code's patterns of shifts", "ions'_part_of_the_permittivity_33": {"our DFT code": 6.35, "VASP": 6.21}, "e33_C_per_m2": {"our DFT code": 1.74, "VASP": 1.76}, "C33_GPa": {"our DFT code": 331, "VASP": 332}}}}, "changes": {"from": "AlN with Zn on 8.33% of the cation sites and Ti on 8.33% of the cation sites, stress-free", "the wurtzite phase's static permittivity along c": {"r²SCAN+rVV10": 0.0, "r²SCAN": 0.0, "PBEsol": 0.0, "LDA": 0.0, "methods_agree_on_the_sign": "too close to tell"}, "the wurtzite phase's e33, in C/m²": {"r²SCAN+rVV10": 0.0, "r²SCAN": 0.0, "PBEsol": 0.0, "LDA": 0.0, "methods_agree_on_the_sign": "too close to tell"}, "the wurtzite phase's d33 with its plane clamped, in pm/V": {"r²SCAN+rVV10": 0.0, "r²SCAN": 0.01, "PBEsol": 0.0, "LDA": 0.01, "methods_agree_on_the_sign": "too close to tell"}, "the wurtzite phase's thickness coupling kt², in %": {"r²SCAN+rVV10": 0.0, "r²SCAN": 0.0, "PBEsol": 0.0, "LDA": 0.0, "methods_agree_on_the_sign": "too close to tell"}, "the wurtzite phase's C33, in GPa": {"r²SCAN+rVV10": 0, "r²SCAN": 0, "PBEsol": 0, "LDA": 0, "methods_agree_on_the_sign": "too close to tell"}}, "r²SCAN+rVV10_structure_of_the_wurtzite_phase": {"cell_A": [[9.412, 0.0, 0.0], [0.0, 10.868, 0.0], [0.0, 0.0, 9.976]], "fractional_positions": {"Al": "0.9990 0.9995 0.9987; 0.1669 0.2480 0.9983; 0.0026 0.1637 0.2511; 0.1648 0.4104 0.2510; 0.0006 0.9993 0.5019; 0.1668 0.2456 0.5028; 0.9997 0.1659 0.7502; 0.1648 0.4136 0.7501; 0.0022 0.5005 0.9953; 0.1643 0.7524 0.9960; 0.0004 0.6682 0.2540; 0.1657 0.9220 0.2516; 0.9991 0.5011 0.5052; 0.1621 0.7557 0.5035; 0.0001 0.6677 0.7500; 0.1659 0.9183 0.7517; 0.3339 0.9994 0.9966; 0.5008 0.2491 0.9990; 0.3330 0.1660 0.2500; 0.4989 0.4088 0.2487; 0.4998 0.2451 0.5027; 0.3344 0.1642 0.7512; 0.3324 0.4973 0.9997; 0.4997 0.7521 0.9927; 0.5008 0.9257 0.2536; 0.5014 0.7565 0.5035; 0.5000 0.9183 0.7510; 0.8324 0.2482 0.9949; 0.6646 0.1632 0.2522; 0.6671 0.9994 0.5011; 0.8335 0.2458 0.5028; 0.6654 0.1657 0.7505; 0.8335 0.4162 0.7514; 0.6645 0.4992 0.9924; 0.8356 0.7520 0.9948; 0.8340 0.9220 0.2532; 0.6683 0.4990 0.5050; 0.8364 0.7529 0.5039; 0.6682 0.6681 0.7496; 0.8341 0.9177 0.7507", "Zn": "0.3321 0.0014 0.5040; 0.5022 0.4126 0.7516; 0.3332 0.6708 0.7534; 0.6673 0.0003 0.9997", "Ti": "0.3306 0.6685 0.2375; 0.3327 0.4984 0.4979; 0.8353 0.4142 0.2461; 0.6688 0.6699 0.2472", "N": "0.9992 0.0012 0.1901; 0.1646 0.2490 0.1895; 0.9994 0.1663 0.4408; 0.1595 0.4147 0.4404; 0.9996 0.0022 0.6913; 0.1656 0.2487 0.6925; 0.9997 0.1670 0.9413; 0.1667 0.4157 0.9417; 0.0037 0.5018 0.1904; 0.1606 0.7529 0.1909; 0.9988 0.6644 0.4419; 0.1556 0.9132 0.4361; 0.9998 0.4992 0.6937; 0.1563 0.7555 0.6899; 0.0005 0.6651 0.9421; 0.1650 0.9171 0.9439; 0.3326 0.0004 0.1901; 0.5014 0.2468 0.1913; 0.3323 0.1788 0.4356; 0.5071 0.4152 0.4391; 0.3316 0.9991 0.7047; 0.4994 0.2390 0.6878; 0.3331 0.1679 0.9435; 0.4979 0.4175 0.9561; 0.3311 0.4942 0.1982; 0.5023 0.7558 0.1901; 0.3327 0.6724 0.4346; 0.5092 0.9135 0.4384; 0.3228 0.4958 0.6802; 0.5103 0.7536 0.6888; 0.3316 0.6646 0.9652; 0.4916 0.9117 0.9389; 0.6688 0.0004 0.2027; 0.8342 0.2475 0.1907; 0.6686 0.1673 0.4417; 0.8347 0.4155 0.4389; 0.6690 0.0001 0.6913; 0.8343 0.2513 0.6915; 0.6669 0.1775 0.9375; 0.8347 0.4178 0.9453; 0.6640 0.4989 0.1903; 0.8374 0.7521 0.1910; 0.6686 0.6656 0.4384; 0.8349 0.9160 0.4431; 0.6778 0.5052 0.6898; 0.8343 0.7501 0.6919; 0.6677 0.6665 0.9445; 0.8439 0.9116 0.9375"}}, "run_times": ["one phase's search with PET-MAD, and its r²SCAN+rVV10 relaxations in our DFT code, 2 runs (96 atoms): 166 to 174 s each on 8 vCPUs (AMD EPYC).", "one phase's r²SCAN+rVV10 relaxations in our DFT code as a clamped film, with starts and steps from PET-MAD (96 atoms): 187 s on 8 vCPUs (Intel Xeon).", "r²SCAN+rVV10 relaxations and responses to fields and strains, for 1 phase, in our DFT code (96 atoms): 1,759 s on 16 vCPUs (Intel Xeon).", "the phases relaxed again in r²SCAN, in our DFT code, with steps from PET-MAD (96 atoms): 109 s on 8 vCPUs (Intel Xeon).", "r²SCAN relaxations and responses to fields and strains, for 1 phase, in our DFT code (96 atoms): 488 s on 16 vCPUs (Intel Xeon).", "the phases relaxed again in PBEsol, in our DFT code, with steps from PET-MAD (96 atoms): 78 s on 8 vCPUs (Intel Xeon).", "PBEsol relaxations and responses to fields and strains, for 1 phase, in our DFT code (96 atoms): 460 s on 16 vCPUs (Intel Xeon).", "the phases relaxed again in LDA, in our DFT code, with steps from PET-MAD (96 atoms): 112 s on 8 vCPUs (Intel Xeon).", "LDA relaxations and responses to fields and strains, for 1 phase, in our DFT code (96 atoms): 686 s on 16 vCPUs (Intel Xeon).", "HSE06 single points in our DFT code, with a search for lower electronic states (96 atoms): 146 s on 16 vCPUs (Intel Xeon)."]}